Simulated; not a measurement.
{"formula": "Rb3NaSc2Cl9", "space_group": "P-3m1", "property": "relaxed structure and formation energy", "method": {"name": "r²SCAN+rVV10", "program": "dft"}, "notes": ["A learned potential took the relaxation's first steps, and DFT finished it. No distortion of lower symmetry was looked for, except any that an order of spins or orbitals brings, so the crystal may be unstable against one.", "The hull is built from a list of measured and predicted phases of these elements, in the same method. Most of those were relaxed by a learned potential and then loosely by DFT, which in a few left the potential's cell as it was.", "In our tests the cohesive energies of 22 transition metals missed by 0.4 eV per atom on average, and a compound carries its elements' errors in proportion.", "A label such as Rb1 counts that element's sites, in the structure's order.", "The formation energy is relative to bcc Rb, bcc Na, hcp Sc (ferromagnetic in r²SCAN+rVV10, unlike the real metal; the moments lower that metal by about 40 meV per Sc atom) and Cl₂ molecules.", "Our list of phases has no other structure of this formula, so none was compared.", "Without a U, r²SCAN+rVV10 can turn an insulating oxide or halide with moments into a metal.", "r²SCAN+rVV10 can give a metal moments that are too large, or that the real one lacks, and can choose the wrong order."], "caution": "Some of these results are doubtful; see the notes after them.", "values": {"formation_energy_eV_per_atom": -2.374, "energy_above_hull_meV_per_atom": 19, "cohesive_energy_eV_per_atom": 3.97, "band_gap_eV": 0.0, "states_at_fermi_level_per_eV_per_atom": 0.27, "unenhanced_sommerfeld_coefficient_mJ_per_K2_per_mol_of_atoms": 0.65, "density_g_per_cm3": 2.83, "volume_Å3_per_atom": 26.91, "magnetic_order": "ferromagnetic", "kind_of_order_is_decided_in_this_method": false, "net_moment_μB_per_formula_unit": 1.0, "dimensions_of_bonding": 3, "is_polar": false, "nearest_neighbours_Å": {"Sc–Cl": 2.48, "Na–Cl": 2.66, "Rb–Cl": 3.57}, "neighbours": {"Rb1": "12 Cl (6 at 3.57 and 6 at 3.63 Å) [RbCl₁₂ cuboctahedron]", "Rb2": "12 Cl (3 at 3.57, 6 at 3.63 and 3 at 3.72 Å) [RbCl₁₂ cuboctahedron]", "Na": "6 Cl at 2.66 Å [NaCl₆ octahedron]", "Sc": "6 Cl (3 at 2.48 and 3 at 2.56 Å) [ScCl₆ octahedron]", "Cl1": "2 Sc at 2.56 Å (180° apart) and 4 Rb (2 at 3.63 and 2 at 3.72 Å)", "Cl2": "1 Sc at 2.48 Å, 1 Na at 2.66 Å and 4 Rb (2 at 3.57 and 2 at 3.63 Å)"}, "lowest_mixture_of_other_formulas": [{"formula": "Rb2NaScCl6", "space_group": "Fm-3m", "share_of_atoms": 0.667, "formation_energy_eV_per_atom": -2.423, "structure_is_from": "the Materials Project"}, {"formula": "Rb3ScCl6", "space_group": "P2_1/c", "share_of_atoms": 0.222, "formation_energy_eV_per_atom": -2.457, "structure_is_by_analogy": true}, {"formula": "Sc2Cl3", "space_group": "C2/m", "share_of_atoms": 0.111, "formation_energy_eV_per_atom": -2.083, "structure_is_by_analogy": true}], "energy_above_that_mixture_meV_per_atom": 19}, "structure": {"cell": {"a": 7.254, "c": 8.856}, "sites": [["Rb", "1a", 0, 0, 0], ["Rb", "2d", "1/3", "2/3", 0.3477], ["Na", "1b", 0, 0, 0.5], ["Sc", "2d", "1/3", "2/3", 0.8347], ["Cl", "3e", 0.5, 0, 0], ["Cl", "6i", 0.1704, 0.8296, 0.6776]], "relaxed_in": "r²SCAN+rVV10", "before_relaxation": {"source": "a calculated one from the Alexandria database", "space_group": "P-3m1", "cell": {"a": 7.379, "c": 9.084}, "sites": [["Rb", "1a", 0, 0, 0], ["Rb", "2d", "1/3", "2/3", 0.3497], ["Na", "1b", 0, 0, 0.5], ["Sc", "2d", "1/3", "2/3", 0.8369], ["Cl", "3e", 0.5, 0, 0], ["Cl", "6i", 0.1724, 0.8276, 0.6803]]}}, "notes_on_the_results": {"notes": ["The states at the Fermi level are averaged over about 0.1 eV. Its bands overlap so little that this average may be what gives it most of them, so they and the Sommerfeld coefficient are only rough.", "Through its 6 Cl, Na shares corners with 6 Sc. Through its 6 Cl, Sc shares corners with 3 Na and 3 Sc (Sc–Cl–Sc 180°). That count leaves out Rb.", "The magnetic order is undecided, since the lowest states are too close to rank with confidence.", "The Sc ions lie on a symmetry axis and, by a rough count from the net moment, may have their d level partly filled. Uniform strains that split it led to no clearly lower state, but no run started from a Jahn–Teller distortion that alternates from ion to ion. So r²SCAN+rVV10 could have missed a gap that needs such a distortion, or an order of the orbitals or charges.", "It has no gap, as the valence and conduction bands overlap, by at least 0.19 eV."], "on_the_method": {"known_error": "On compounds with a large volume per atom in our tests, it missed measured formation enthalpies by 0.06 eV per atom and volumes by 1.7% on average. Its competing phases and elements may have used any of our builds. Put on one zero, their energies agreed within 0.13 meV per atom in nine of ten, but about one magnetic run in fifty ended in another state."}}, "run_times": {"relaxation_and_ground_state": ["The learned potential PET-MAD, first guess at the structure, which DFT may not use (15 atoms): 7 s on 4 vCPUs (AMD EPYC).", "r²SCAN+rVV10 single point, 2 runs (15 atoms): 10 s (36 k-points, spin-polarised) and 14 s (100 k-points, light settings) on 4 vCPUs.", "r²SCAN+rVV10 single point, 15 runs (spin-polarised): from 9 s (15 atoms, 4×4×4 k-mesh, light settings) to 68 s (30 atoms, 144 k-points) on 16 vCPUs, summing to 7.2 min.", "r²SCAN+rVV10 relaxation, 3 runs (spin-polarised): from 13 s (15 atoms, 5×5×5 k-mesh, 5 steps) to 35 s (30 atoms, 24 k-points, 4 steps) on 16 vCPUs, summing to 62 s.", "r²SCAN+rVV10 single point (15 atoms, 100 k-points, spin-polarised, light settings): 1.8 min on 16 vCPUs (Intel Xeon).", "r²SCAN+rVV10 single point with band energies, 4 runs (15 atoms, 288 k-points, spin-polarised): from 26 s (bands at 6 k-points) to 41 s (bands at 14 k-points) on 16 vCPUs (Intel Xeon), summing to 2.3 min.", "Together these used 3.3 vCPU-hours."]}}